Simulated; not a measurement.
{"reaction": "PdMe2(tmeda) → PdMe(tmeda) + Me", "what": "Loss of Me from dimethyl(tetramethylethylenediamine)palladium as a radical, in the gas", "ligands": {"Me": "methyl", "tmeda": "tetramethylethylenediamine"}, "about": "Each species is calculated as one uncharged molecule in vacuum, in its lowest form found, whatever its form in a real solid, liquid or vapour. Molecules are chosen to fill series, and some have never been made.", "series": ["Loss of Me from MMe2(tmeda) as a radical, in the gas"], "method": {"program": "The DFT code, in Gaussian basis sets, with all electrons and scalar relativity (X2C).", "structures": "Shapes, conformers and spins were searched with the learned potential OrbMol-v2. The lowest few of each spin were then relaxed in PBE0-D3(BJ), which also gave the harmonic vibrations. That used x2c-TZVPPall on C and H, and the energies' basis on other atoms.", "energies": "Single points on those structures, each with a search for lower electronic states, in x2c-TZVPPall (quadruple zeta from K on) with added diffuse functions, and with no counterpoise correction. Open shells are unrestricted, and so is a singlet where that lowers it. Each species has the spin that is lowest in ωB97M-V, which is the main method. ωB97M(2) is a double hybrid. Its second-order term can fail badly for a partly filled d shell, above all in the first row.", "CCSD(T)": "On restricted Hartree–Fock orbitals, in x2c-TZVPPall, plus MP2's change on going to x2c-QZVPPall with added diffuse functions. Hf to Hg instead have cc-pwCVTZ-PP and cc-pwCVQZ-PP, with core potentials. The valence is correlated, with any shells just under it, and the rest is frozen. It isn't extrapolated to a complete basis.", "thermal_terms": "An ideal gas at 1 bar, of rigid rotors with PBE0-D3(BJ)'s unscaled harmonic vibrations. The entropy of modes under about 100 cm⁻¹ is damped by Grimme's formula. Only one conformer counts, so entropies and free energies of floppy molecules are rough. All the methods share these terms, and the spin–orbit shift.", "charges_and_bond_orders": "Intrinsic charges and spin populations come from the DFT code's own form of intrinsic atomic orbitals, and bond orders are Wiberg–Mayer indices in similar orbitals.", "spin_orbit_coupling": "Its shift is that of self-consistent two-component PBE0, in a triple-zeta basis with spin–orbit core potentials on heavy atoms. A light degenerate radical has its first-order lowering instead, and a free F, Cl or Br atom has its hydride's shift plus that lowering (an atom's from the DFT code's built-in PBE atom)."}, "check_against_measurements": "This reaction counts as unchecked, as the check had too few cases like it. On 30 measured transition metals' bond enthalpies (nearly all to F, Cl or methyl, and none of them to Zr or Hf), ωB97M-V is off by a mean of 18 kJ/mol (4.8%), and passes the marks that were set beforehand.", "check_of_the_search": "Of 139 random reactions that were searched again, with 2.5 times the effort and other random starts, 0 of 263 species and 2 of 32 saddles came out over 4 kJ/mol lower. The largest fall in a barrier was 41 kJ/mol (13%). The reaction enthalpies moved by a mean of 0.1 kJ/mol (0.04%). That leaves out 1 whose repeat hadn't ended.", "products_less_reactants": {"enthalpy_at_298_K_kJ_per_mol": {"ωB97M-V": 254.2, "PBE0-D3(BJ)": 251.0, "r²SCAN-D4": 252.0, "ωB97M(2)": 271.3, "CCSD(T)": 271.0}, "agreement": "The 5 values agree on its sign. They span 20 kJ/mol, or 8% of ωB97M-V's.", "its_parts_kJ_per_mol": {"ωB97M-V electronic energy": 270.3, "spin–orbit shift": -0.4, "PBE0-D3(BJ) zero-point energy": -22.1, "heating to 298 K": 6.4}, "PBE0-D3(BJ)_entropy_at_298_K_J_per_mol_K": 182, "ωB97M-V_Gibbs_energy_at_1_bar_kJ_per_mol": {"298 K": 200, "500 K": 163, "700 K": 126}, "D3(BJ)_dispersion's_part_of_PBE0's_value_kJ_per_mol": 13.6}, "the_broken_bond_in_PBE0-D3(BJ)": {"ligand": "Me", "distances_Å": {"Pd–C": 2.015}, "bond_order": 0.73, "relaxed_force_constant_N_per_m": 221, "ligand's_intrinsic_charge_e": -0.34, "ligand's_Bader_charge_e": -0.27, "electronic_energy_to_part_the_unrelaxed_fragments_kJ_per_mol": 307, "their_relaxation_afterwards_kJ_per_mol": {"the rest": -4, "the ligand": -36}}, "ceilings_on_the_rate": {"method": "A rough ceiling, as no path was searched: the equilibrium constant, times the rate at which the two products would rejoin if every collision of hard spheres 5 Å across did so, and at most kT/h. A barrier to rejoining, a change of spin or the need to line up makes the real rate lower, perhaps by powers of ten. It's the forward rate alone, in the high-pressure limit, so a small molecule at a reactor's pressure can be far slower, and a surface far faster. The rates aren't checked against measurements, and an error of 10 kJ/mol changes one 8-fold at 300 °C. The methods share their entropies, whose error can be tenfold too, and isn't in the spread.", "200 °C": {"log10_of_the_rate_per_s": {"ωB97M-V": -8.5, "PBE0-D3(BJ)": -8.2, "r²SCAN-D4": -8.3, "ωB97M(2)": -10.4, "CCSD(T)": -10.4}, "spread_across_methods_in_powers_of_ten": 2.2, "in_ωB97M-V": {"set_by": "the products' parting", "ΔH_kJ_per_mol": 255, "log10_of_the_prefactor_of_exp(−ΔH/RT)_per_s": 19.6}}, "300 °C": {"log10_of_the_rate_per_s": {"ωB97M-V": -3.6, "PBE0-D3(BJ)": -3.4, "r²SCAN-D4": -3.4, "ωB97M(2)": -5.2, "CCSD(T)": -5.2}, "spread_across_methods_in_powers_of_ten": 1.8, "in_ωB97M-V": {"set_by": "the products' parting", "ΔH_kJ_per_mol": 254, "log10_of_the_prefactor_of_exp(−ΔH/RT)_per_s": 19.5}}, "400 °C": {"log10_of_the_rate_per_s": {"ωB97M-V": -0.2, "PBE0-D3(BJ)": 0.0, "r²SCAN-D4": -0.1, "ωB97M(2)": -1.6, "CCSD(T)": -1.6}, "spread_across_methods_in_powers_of_ten": 1.6, "in_ωB97M-V": {"set_by": "the products' parting", "ΔH_kJ_per_mol": 254, "log10_of_the_prefactor_of_exp(−ΔH/RT)_per_s": 19.4}}}, "species": [{"species": "PdMe2(tmeda)", "name": "dimethyl(tetramethylethylenediamine)palladium", "formula": "C8H22N2Pd", "spin": "singlet", "spins_tried": ["singlet", "triplet"], "starts_relaxed": {"by the learned potential": 46, "by DFT, until clearly higher": 2}, "in_PBE0-D3(BJ)": {"bonds_to_the_centre": [{"ligand": "Me", "count": 2, "distances_Å": {"Pd–C": 2.015}, "bond_order": 0.73, "relaxed_force_constant_N_per_m": 221, "ligand's_intrinsic_charge_e": -0.34}, {"ligand": "tmeda", "count": 1, "binds": "by 2 of its 2 possible donor atoms", "distances_Å": {"Pd–N": [2.245, 2.245]}, "sum_of_those_bonds'_orders": 0.35, "ligand's_intrinsic_charge_e": 0.25}], "angles_degrees": {"C–Pd–C": [87], "C–Pd–N": [96, 177], "N–Pd–N": [82]}, "centre's_charge_e": {"intrinsic": 0.42, "Bader": 0.33}, "dipole_moment_D": 6.43, "highest_filled_level_eV": -5.11, "orbital_gap_eV": 4.67, "zero_point_energy_kJ_per_mol": 784.1, "entropy_at_298_K_J_per_mol_K": 508, "strongest_harmonic_infrared_bands_[cm⁻¹,km/mol]": [[1499, 86], [2986, 323], [2996, 330], [3068, 83], [3114, 113]], "atoms_Å": "Pd 0.000 0.000 0.000; C 1.577 -0.548 -1.129; H 2.421 0.119 -0.921; H 1.376 -0.512 -2.201; H 1.876 -1.573 -0.876; C -0.528 1.214 -1.519; H -1.189 0.670 -2.203; H -1.075 2.082 -1.128; H 0.322 1.584 -2.094; C 1.919 -1.209 2.120; N 0.513 -1.314 1.747; C 0.202 -2.699 1.414; C -0.334 -0.823 2.835; C -1.732 -0.492 2.362; N -1.731 0.539 1.323; C -1.508 1.865 1.889; C -3.000 0.528 0.604; H 2.162 -0.169 2.332; H 2.146 -1.823 3.004; H 2.538 -1.541 1.288; H 0.393 -3.365 2.269; H 0.820 -3.011 0.574; H -0.839 -2.794 1.113; H -0.388 -1.557 3.653; H 0.140 0.071 3.243; H -2.346 -0.183 3.221; H -2.201 -1.382 1.941; H -0.554 1.901 2.412; H -1.471 2.595 1.082; H -2.313 2.139 2.587; H -2.971 1.272 -0.189; H -3.842 0.750 1.276; H -3.151 -0.450 0.149"}}, {"species": "PdMe(tmeda)", "name": "methyl(tetramethylethylenediamine)palladium", "formula": "C7H19N2Pd", "spin": "doublet", "⟨S²⟩_in_ωB97M-V": 0.753, "starts_relaxed": {"by the learned potential": 40, "by DFT, until clearly higher": 1}, "in_PBE0-D3(BJ)": {"bonds_to_the_centre": [{"ligand": "Me", "count": 1, "distances_Å": {"Pd–C": 2.037}, "bond_order": 0.79, "relaxed_force_constant_N_per_m": 195, "ligand's_intrinsic_charge_e": -0.43}, {"ligand": "tmeda", "count": 1, "binds": "by 2 of its 2 possible donor atoms", "distances_Å": {"Pd–N": [2.241, 2.331]}, "sum_of_those_bonds'_orders": 0.4, "ligand's_intrinsic_charge_e": 0.22}], "angles_degrees": {"C–Pd–N": [100, 179], "N–Pd–N": [81]}, "centre's_charge_e": {"intrinsic": 0.21, "Bader": 0.18}, "centre's_intrinsic_spin_population": 0.77, "dipole_moment_D": 6.01, "highest_filled_level_eV": -4.0, "orbital_gap_eV": 3.09, "zero_point_energy_kJ_per_mol": 683.9, "entropy_at_298_K_J_per_mol_K": 496, "strongest_harmonic_infrared_bands_[cm⁻¹,km/mol]": [[1496, 85], [2971, 196], [2975, 178], [2987, 262], [3112, 47]], "atoms_Å": "Pd 0.000 0.000 0.000; C 1.625 -0.693 -1.014; H 2.461 0.012 -0.940; H 1.965 -1.654 -0.611; H 1.405 -0.844 -2.078; C 0.366 2.460 -1.934; N -0.742 1.632 -1.489; C -1.351 0.960 -2.624; C -1.711 2.400 -0.718; C -2.566 1.516 0.166; N -1.775 0.758 1.138; C -2.572 -0.334 1.684; C -1.318 1.614 2.227; H 0.034 3.248 -2.628; H 0.848 2.920 -1.072; H 1.100 1.831 -2.435; H -0.602 0.340 -3.114; H -1.752 1.686 -3.351; H -2.157 0.307 -2.296; H -1.158 3.112 -0.104; H -2.367 2.993 -1.376; H -3.106 0.795 -0.449; H -3.322 2.132 0.676; H -3.469 0.040 2.202; H -2.876 -1.002 0.879; H -1.970 -0.902 2.391; H -2.167 2.055 2.771; H -0.686 2.413 1.844; H -0.720 1.023 2.919"}}, {"species": "Me", "name": "methyl radical", "formula": "CH3", "smiles": "[CH3]", "spin": "doublet", "⟨S²⟩_in_ωB97M-V": 0.753}], "run_times": ["search over shapes, conformers and spins, with the learned potential OrbMol-v2, 3 runs (4 to 33 atoms): 14 to 222 s each on 4 vCPUs (AMD EPYC, Intel Xeon).", "PBE0-D3(BJ) relaxations and vibrations, in the DFT code, 2 runs (29 to 33 atoms): 415 to 484 s each on 16 vCPUs (Intel Xeon).", "single points in four functionals, with PBE0's charges and bond orders, in the DFT code, 2 runs (29 to 33 atoms): 298 to 393 s each on 16 vCPUs (AMD EPYC).", "PBE0-D3(BJ) relaxations and vibrations, in the DFT code (4 atoms): 14 s on 4 vCPUs (Intel Xeon).", "single points in four functionals, with PBE0's charges and bond orders, in the DFT code (4 atoms): 15 s on 4 vCPUs (AMD EPYC).", "PBE0 single points without and with spin–orbit coupling, in the DFT code, 2 runs (29 to 33 atoms): 67 to 283 s each on 8 vCPUs (AMD EPYC).", "CCSD(T) in a triple-zeta basis, and MP2 in a quadruple-zeta one, in the DFT code, 2 runs (29 to 33 atoms): 93 to 176 s each on one H200.", "PBE0 single points without and with spin–orbit coupling, in the DFT code (4 atoms): 3 s on 4 vCPUs (AMD EPYC).", "CCSD(T) in a triple-zeta basis, and MP2 in a quadruple-zeta one, in the DFT code (4 atoms): 4 s on 4 vCPUs (AMD EPYC).", "PBE0-D3(BJ) single points of the two unrelaxed fragments, in the DFT code (29 atoms): 52 s on 8 vCPUs (AMD EPYC)."]}